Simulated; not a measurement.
{"formula": "CuCrS2", "space_group": "R3m", "property": "magnetic ground state among collinear orders", "method": {"name": "r²SCAN", "program": "dft", "known_error": "On insulators without a U in our tests, it told rightly whether a magnet has a net moment or is an antiferromagnet in 124 of 135, missed measured ordered moments by 0.4 μB on average, and gave an order to 9 of 22 that really have none."}, "notes": ["The moments are spins alone, and a site's is that within a sphere whose radius is about 0.4 of its atom's shortest bond.", "A label such as S2 counts that element's sites, in the structure's order."], "caution": "Some of these results are doubtful; see the notes after them.", "values": {"magnetic_order": "antiferromagnetic", "kind_of_order_is_decided_in_this_method": true, "net_moment_μB_per_formula_unit": 0.0, "site_moments_μB": {"Cr": [2.75, -2.75], "S2": [0.07, -0.07]}, "list_of_orders": [{"order": "the ground state's order (spins opposed in none of the Cr–Cr pairs at 3.51 Å and all at 6.44 Å)", "energy_meV_per_magnetic_atom": -3.9}, {"order": "spins opposed in none of the Cr–Cr pairs at 3.51 Å and half at 6.44 Å", "energy_meV_per_magnetic_atom": -2.0}, {"order": "parallel spins", "energy_meV_per_magnetic_atom": 0}, {"order": "spins opposed in 1/3 of the Cr–Cr pairs at 3.51 Å and 1/6 at 6.44 Å", "energy_meV_per_magnetic_atom": 6.0}]}, "structure": {"cell": {"a": 3.513, "c": 18.343}, "sites": [["Cu", "3a", 0, 0, 0], ["Cr", "3a", 0, 0, 0.1466], ["S", "3a", 0, 0, 0.4007], ["S", "3a", 0, 0, 0.8807]], "relaxed_in": "r²SCAN", "starting_structure": "a measured one from the Crystallography Open Database"}, "measured": ["The measured magnetic order of its Cr atoms is antiferromagnetic, in an incommensurate helix, at 10 K, by neutron diffraction, on a powder (Rasch et al., arXiv:0907.4850, 2009).", "The measured ordered moment of its Cr atoms is 2.37 μB, by neutron diffraction (quoted by Tewari et al., arXiv:1109.1071, 2011).", "A real order can be non-collinear, or repeat over a longer distance than any of the few arrangements that are calculated.", "An ordered moment that is measured by neutrons includes the orbital part, and in an antiferromagnet is lowered by zero-point fluctuations of the spins, while a calculated one is the spin within a sphere."], "ground_state": {"method": "r²SCAN", "program": "dft", "energy_above_hull_meV_per_atom": 10}, "notes_on_the_results": {"notes": ["By their coarse meshes of k-points, the list's energies can be several meV off.", "Learned potentials relaxed some other structures of this formula and put them higher, and DFT didn't calculate them, so one may still be lower.", "Spins are parallel out to 6.08 Å, and opposed in all of the Cr–Cr pairs at 6.44 Å and in none at 7.03 Å. The spins form alternating (001) layers, 6.1 Å apart.", "This is the lowest state found from nine collinear starts. The list's distances and energies, per Cr, are from rougher runs with fewer k-points, on the structure relaxed from parallel spins. With the full k-points, and relaxed only where that promised a gain, this state lies 3.8 meV per Cr below parallel spins. The list leaves out further states, from +14.1 up.", "Without a U, the gap in r²SCAN of a compound with moments on an open d shell can be several times too narrow."]}}